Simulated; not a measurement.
{"formula": "Ga4As3P", "space_group": "P-43m", "property": "electronic permittivity and Born charges", "method": {"name": "HSE06 perturbation theory, with the ions held, on the structure from r²SCAN", "program": "dft", "known_error": "In our tests of HSE06 on 19 crystals without moments, the electronic permittivity was typically 2% from the measured one, and at worst 35% too low."}, "notes": ["Those differ slightly, which adds to the error of any difference between the runs, and can by itself fail a check.", "The indices and the reflectance, at normal incidence, hold well below the gap and above the vibrations, and the polarisability is by Clausius and Mossotti's relation.", "Tensors have x along a and y in the plane of a and b, and a Born tensor is that of the atom at its site's listed position, with a row for each direction of the field.", "The structure's stability wasn't tested in HSE06.", "The remaining notes are on the crystal's structure and ground state.", "The gap in r²SCAN is typically 20 to 30% too narrow, by our tests."], "caution": "Some of these results are doubtful; see the notes after them.", "values": {"electronic_permittivity": 10.3, "refractive_index": 3.21, "principal_refractive_indices": [3.206, 3.206, 3.206], "birefringence": 0.0, "reflectance_below_the_gap": 0.275, "electronic_polarisability_Å3_per_formula_unit": 31.9, "electronic_permittivity_tensor": [[10.3, 0, 0], [0, 10.3, 0], [0, 0, 10.3]], "born_charges_e": [{"site": "Ga", "mean": 2.18}, {"site": "As", "mean": -2.08, "tensor": [[-1.97, 0, 0], [0, -2.14, 0], [0, 0, -2.14]]}, {"site": "P", "mean": -2.47}]}, "measured": ["Measured on GaP0.25As0.75 (alloy, F-43m): electronic permittivity 10.291 (single crystal, 300 K, infrared optical measurement).", "Measured on GaAs0.75P0.25 (alloy): refractive index 3.21 (polycrystal, at 2070 nm, 87 K, Se- or Te-doped, n~1e18 cm-3).", "Measured on GaAs0.75P0.25 (alloy): refractive index 3.31 (polycrystal, at 1030 nm, 87 K, Se- or Te-doped, n~1e18 cm-3).", "Measured on GaAs0.75P0.25 (alloy, F-43m): refractive index 3.52 (polycrystal, at 780 nm, 300 K, Se- or Te-doped, n~1e18 cm-3)."], "structure": {"cell": {"a": 5.611}, "sites": [["Ga", "4e", 0.2457, 0.2457, 0.2457], ["As", "3c", 0, 0.5, 0.5], ["P", "1a", 0, 0, 0]], "relaxed_in": "r²SCAN", "starting_structure": "an ordered model of a disordered alloy, made by putting other elements into a structure from the Materials Project or the Crystallography Open Database and relaxing it with the learned potential PET-OMat"}, "ground_state": {"method": "r²SCAN", "program": "dft", "energy_above_hull_meV_per_atom": 5, "magnetic_order": "none"}, "notes_on_the_results": {"notes": ["Where the gap without exact exchange is narrow or closed, as it is here, HSE06's electronic permittivity can be far off."]}, "run_times": {"this_property": ["HSE06 single point (8 atoms, 54 k-points): 17 s on 16 vCPUs (AMD EPYC).", "HSE06 DFPT permittivity and Born charges with their ground state (8 atoms, 54 k-points): 2.0 min on 16 vCPUs (AMD EPYC).", "HSE06 DFPT permittivity and Born charges with their ground state (8 atoms, 256 k-points, 600-point non-uniform k-mesh for the field's response in a reduced basis, 3×3×3 k-mesh for the exact exchange in that response): 6.5 min on 32 vCPUs (AMD EPYC).", "r²SCAN DFPT permittivity and Born charges with their ground state (8 atoms, 54 k-points): 41 s on 4 vCPUs (AMD EPYC).", "r²SCAN DFPT permittivity and Born charges with their ground state (8 atoms, 128 k-points, 432-point k-mesh for the density and further k-points of its own for the field's response): 2.8 min on 4 vCPUs (AMD EPYC).", "Together these used 4.3 vCPU-hours."]}}